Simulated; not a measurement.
{"formula": "Mg2Au3Ga", "space_group": "P-3m1", "property": "relaxed structure and formation energy", "method": {"name": "r²SCAN", "program": "dft", "known_error": "On alloys and other crystals with few anions or none in our tests, it missed measured formation enthalpies by 0.05 eV per atom and volumes by 1.5% on average. Its competing phases and elements may have used any of our builds. Put on one zero, their energies agreed within 0.13 meV per atom in nine of ten, but about one magnetic run in fifty ended in another state."}, "notes": ["A learned potential took the relaxation's first steps, and DFT finished it. No distortion of lower symmetry was looked for, except any that an order of spins or orbitals brings, so the crystal may be unstable against one.", "The values with spin–orbit coupling rest on a further run, with no atom moved. All the others leave it out.", "The hull is built from a list of measured and predicted phases of these elements, in the same method. Most of those were relaxed by a learned potential and then loosely by DFT, which in a few left the potential's cell as it was.", "In our tests the cohesive energies of 22 transition metals missed by 0.4 eV per atom on average, and a compound carries its elements' errors in proportion.", "The states at the Fermi level are averaged over about 0.1 eV.", "A label such as Mg1 counts that element's sites, in the structure's order.", "The formation energy is relative to hcp Mg, fcc Au and α-Ga.", "Our list of phases has no other structure of this formula, so none was compared."], "values": {"formation_energy_eV_per_atom": -0.448, "energy_above_hull_meV_per_atom": 47, "cohesive_energy_eV_per_atom": 3.2, "band_gap_eV": 0.0, "states_at_fermi_level_per_eV_per_atom": 0.25, "unenhanced_sommerfeld_coefficient_mJ_per_K2_per_mol_of_atoms": 0.6, "density_g_per_cm3": 11.43, "volume_Å3_per_atom": 17.17, "magnetic_order": "none", "formation_energy_with_spin_orbit_eV_per_atom": -0.452, "band_gap_with_spin_orbit_eV": 0.0, "states_at_fermi_level_with_spin_orbit_per_eV_per_atom": 0.26, "dimensions_of_bonding": 3, "is_polar": false, "nearest_neighbours_Å": {"Au–Ga": 2.79, "Mg–Au": 2.79}, "neighbours": {"Mg1": "8 Au (2 at 2.81 and 6 at 2.82 Å) and 6 Mg at 3.24 Å", "Mg2": "8 Au (6 at 2.83 and 2 at 2.84 Å) and 6 Ga at 3.24 Å", "Mg3": "8 Au at 2.79 to 2.84 Å, 3 Mg at 3.24 Å and 3 Ga at 3.28 Å", "Au1": "5 Mg (4 at 2.81 and 1 at 2.84 Å), 3 Ga at 2.82 Å and 6 Au (3 at 3.22 and 3 at 3.23 Å)", "Au2": "4 Ga (3 at 2.79 and 1 at 2.85 Å), 4 Mg (1 at 2.80 and 3 at 2.83 Å) and 6 Au (3 at 3.23 and 3 at 3.31 Å)", "Au3": "7 Mg (3 at 2.79, 3 at 2.82 and 1 at 2.84 Å), 1 Ga at 2.81 Å and 6 Au (3 at 3.22 and 3 at 3.29 Å)", "Ga": "8 Au at 2.79 to 2.85 Å and 6 Mg (3 at 3.24 and 3 at 3.28 Å)"}, "lowest_mixture_of_other_formulas": [{"formula": "MgAu2Ga", "space_group": "P6_3/mmc", "share_of_atoms": 0.667, "formation_energy_eV_per_atom": -0.438, "structure_is_from": "the Materials Project"}, {"formula": "MgAu", "space_group": "Pm-3m", "share_of_atoms": 0.333, "formation_energy_eV_per_atom": -0.61, "structure_is_from": "the Materials Project"}], "energy_above_that_mixture_meV_per_atom": 47}, "structure": {"cell": {"a": 4.586, "c": 11.311}, "sites": [["Mg", "1a", 0, 0, 0], ["Mg", "1b", 0, 0, 0.5], ["Mg", "2d", "1/3", "2/3", 0.1647], ["Au", "2c", 0, 0, 0.2488], ["Au", "2d", "1/3", "2/3", 0.4122], ["Au", "2d", "1/3", "2/3", 0.9134], ["Ga", "2d", "1/3", "2/3", 0.6645]], "relaxed_in": "r²SCAN", "before_relaxation": {"source": "a calculated one from the Alexandria database", "space_group": "P-3m1", "cell": {"a": 4.63, "c": 11.528}, "sites": [["Mg", "1a", 0, 0, 0], ["Mg", "1b", 0, 0, 0.5], ["Mg", "2d", "1/3", "2/3", 0.165], ["Au", "2c", 0, 0, 0.2487], ["Au", "2d", "1/3", "2/3", 0.4139], ["Au", "2d", "1/3", "2/3", 0.9201], ["Ga", "2d", "1/3", "2/3", 0.6668]]}}, "notes_on_the_results": {"notes": ["The relaxed crystal is itself among the listed phases, one from Alexandria.", "No lower state came from starting with parallel spins."]}, "run_times": {"relaxation_and_ground_state": ["The learned potential PET-MAD, first guess at the structure, which DFT may not use (12 atoms): 11 s on 4 vCPUs (AMD EPYC).", "r²SCAN single point, 4 runs (12 atoms): from 10 s (50 k-points, spin-polarised) to 20 s (243 k-points, spin-polarised, light settings) on 4 vCPUs (AMD EPYC), summing to 58 s.", "r²SCAN single point (12 atoms, 605 k-points): 9 s on 16 vCPUs (AMD EPYC).", "r²SCAN relaxation, 2 runs (12 atoms): 14 s (243 k-points, 7 steps) and 16 s (605 k-points, 5 steps) on 16 vCPUs (AMD EPYC).", "r²SCAN single point with band energies (12 atoms, 243 k-points, bands at 139 k-points): 11 s on 16 vCPUs (AMD EPYC).", "r²SCAN single point with density of states (12 atoms, 144 k-points, 1,152-point k-mesh for the density of states): 13 s on 16 vCPUs (AMD EPYC).", "r²SCAN+SOC single point with density of states (12 atoms, 144 k-points, 1,152-point k-mesh for the density of states): 28 s on 16 vCPUs (AMD EPYC).", "Together these used 29 vCPU-minutes."]}}